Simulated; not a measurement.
{"series": "dissociative adsorption, as the cover of the other sites changes (reaction: SiHCl₃(g) → SiCl₃* + H*; crystal: Si; face: (001)-2×1; at the two atoms of one dimer (bare Ge and bare Ge))", "what_changes": "the cover of the other sites", "about": "These values are gathered from the members' own records, and the series may have further members that aren't given here. A pair of members is compared in the methods that have both. The methods disagree on it if two put it in opposite orders, each by more than any stated margin, and it's otherwise too close to tell if one is within that margin. Signs are counted likewise. A percentage is null where the mean size is within the margin. Agreement between methods doesn't show that they're right.", "quantities": [{"quantity": "the barrier from the lowest earlier minimum on the surface to the saddle, in eV", "methods_and_checks": ["Plane-wave PAW DFT on slabs in the DFT code, with no zero-point terms. A learned potential proposed the structures, r²SCAN+rVV10 converged them, and any other method is a single point on those. This sort of step missed our check against measurements. Against 3 measured activation energies of hydrides' and HCl's sticking on Si(001) and Ge(001), with zero-point terms added and the lowest of our mechanisms for each, r²SCAN+rVV10 was off by 0.33 eV on average (98% of their mean size), and too low in each. On the same structures the error was 0.26 eV (77%) in HSE06-D3(BJ), 0.21 eV (62%) in rev-vdW-DF2, 0.19 eV (57%) in RPBE. An apparent activation energy of sticking is only a rough measure of the saddle's energy from the gas. RPBE has no dispersion term, so can put a state that dispersion binds, as it does a large adsorbed molecule, far too high. The methods' agreement is therefore also counted without it."], "members": [{"member": "H", "r²SCAN+rVV10": 0.51, "HSE06-D3(BJ)": 0.57, "rev-vdW-DF2": 0.59, "RPBE": 0.55, "ωB97M-V": 0.68}, {"member": "none", "r²SCAN+rVV10": 0.59, "HSE06-D3(BJ)": 0.67, "rev-vdW-DF2": 0.65, "RPBE": 0.63}], "agreement": {"margin": 0.03, "all methods but RPBE": {"on_each_member's_sign": {"agree": 2, "disagree": 0}, "on_each_pair's_order": {"agree": 1, "disagree": 0}}, "all methods": {"on_each_member's_sign": {"agree": 2, "disagree": 0}, "on_each_pair's_order": {"agree": 1, "disagree": 0}}, "HSE06-D3(BJ) against r²SCAN+rVV10": {"on_each_member's_sign": {"agree": 2, "disagree": 0}, "on_each_pair's_order": {"agree": 1, "disagree": 0}, "mean_difference": 0.07, "mean_absolute_difference_as_percent_of_the_mean_size": 12.7, "mean_absolute_difference_in_changes_between_members_as_percent_of_their_mean_size": 25.0}, "rev-vdW-DF2 against r²SCAN+rVV10": {"on_each_member's_sign": {"agree": 2, "disagree": 0}, "on_each_pair's_order": {"agree": 1, "disagree": 0}, "mean_difference": 0.07, "mean_absolute_difference_as_percent_of_the_mean_size": 12.7, "mean_absolute_difference_in_changes_between_members_as_percent_of_their_mean_size": 25.0}, "RPBE against r²SCAN+rVV10": {"on_each_member's_sign": {"agree": 2, "disagree": 0}, "on_each_pair's_order": {"agree": 1, "disagree": 0}, "mean_difference": 0.04, "mean_absolute_difference_as_percent_of_the_mean_size": 7.3, "mean_absolute_difference_in_changes_between_members_as_percent_of_their_mean_size": 0.0}}}, {"quantity": "the largest rise on the whole way from the reactants to the products, any desorption included, in eV", "methods_and_checks": ["Plane-wave PAW DFT on slabs in the DFT code, with no zero-point terms. A learned potential proposed the structures, r²SCAN+rVV10 converged them, and any other method is a single point on those. This sort of step missed our check against measurements. Against 3 measured activation energies of hydrides' and HCl's sticking on Si(001) and Ge(001), with zero-point terms added and the lowest of our mechanisms for each, r²SCAN+rVV10 was off by 0.33 eV on average (98% of their mean size), and too low in each. On the same structures the error was 0.26 eV (77%) in HSE06-D3(BJ), 0.21 eV (62%) in rev-vdW-DF2, 0.19 eV (57%) in RPBE. An apparent activation energy of sticking is only a rough measure of the saddle's energy from the gas. RPBE has no dispersion term, so can put a state that dispersion binds, as it does a large adsorbed molecule, far too high. The methods' agreement is therefore also counted without it."], "members": [{"member": "H", "r²SCAN+rVV10": 0.51, "HSE06-D3(BJ)": 0.57, "rev-vdW-DF2": 0.59, "RPBE": 0.91, "ωB97M-V": 0.68}, {"member": "none", "r²SCAN+rVV10": 0.59, "HSE06-D3(BJ)": 0.67, "rev-vdW-DF2": 0.65, "RPBE": 0.83}], "agreement": {"margin": 0.03, "all methods but RPBE": {"on_each_member's_sign": {"agree": 2, "disagree": 0}, "on_each_pair's_order": {"agree": 1, "disagree": 0}}, "all methods": {"on_each_member's_sign": {"agree": 2, "disagree": 0}, "on_each_pair's_order": {"agree": 0, "disagree": 1}}, "HSE06-D3(BJ) against r²SCAN+rVV10": {"on_each_member's_sign": {"agree": 2, "disagree": 0}, "on_each_pair's_order": {"agree": 1, "disagree": 0}, "mean_difference": 0.07, "mean_absolute_difference_as_percent_of_the_mean_size": 12.7, "mean_absolute_difference_in_changes_between_members_as_percent_of_their_mean_size": 25.0}, "rev-vdW-DF2 against r²SCAN+rVV10": {"on_each_member's_sign": {"agree": 2, "disagree": 0}, "on_each_pair's_order": {"agree": 1, "disagree": 0}, "mean_difference": 0.07, "mean_absolute_difference_as_percent_of_the_mean_size": 12.7, "mean_absolute_difference_in_changes_between_members_as_percent_of_their_mean_size": 25.0}, "RPBE against r²SCAN+rVV10": {"on_each_member's_sign": {"agree": 2, "disagree": 0}, "on_each_pair's_order": {"agree": 0, "disagree": 1}, "mean_difference": 0.32, "mean_absolute_difference_as_percent_of_the_mean_size": 58.2, "mean_absolute_difference_in_changes_between_members_as_percent_of_their_mean_size": 200.0}}}, {"quantity": "the saddle's energy from the gas, in eV", "methods_and_checks": ["Plane-wave PAW DFT on slabs in the DFT code, with no zero-point terms. A learned potential proposed the structures, r²SCAN+rVV10 converged them, and any other method is a single point on those. This sort of step missed our check against measurements. Against 3 measured activation energies of hydrides' and HCl's sticking on Si(001) and Ge(001), with zero-point terms added and the lowest of our mechanisms for each, r²SCAN+rVV10 was off by 0.33 eV on average (98% of their mean size), and too low in each. On the same structures the error was 0.26 eV (77%) in HSE06-D3(BJ), 0.21 eV (62%) in rev-vdW-DF2, 0.19 eV (57%) in RPBE. An apparent activation energy of sticking is only a rough measure of the saddle's energy from the gas. RPBE has no dispersion term, so can put a state that dispersion binds, as it does a large adsorbed molecule, far too high. The methods' agreement is therefore also counted without it."], "members": [{"member": "H", "r²SCAN+rVV10": 0.16, "HSE06-D3(BJ)": 0.03, "rev-vdW-DF2": 0.23, "RPBE": 0.91, "ωB97M-V": 0.24}, {"member": "none", "r²SCAN+rVV10": 0.13, "HSE06-D3(BJ)": 0.05, "rev-vdW-DF2": 0.2, "RPBE": 0.83}], "agreement": {"margin": 0.03, "all methods but RPBE": {"on_each_member's_sign": {"agree": 1, "disagree": 0, "too_close_to_tell": 1}, "on_each_pair's_order": {"agree": 0, "disagree": 0, "too_close_to_tell": 1}}, "all methods": {"on_each_member's_sign": {"agree": 1, "disagree": 0, "too_close_to_tell": 1}, "on_each_pair's_order": {"agree": 0, "disagree": 0, "too_close_to_tell": 1}}, "HSE06-D3(BJ) against r²SCAN+rVV10": {"on_each_member's_sign": {"agree": 1, "disagree": 0, "too_close_to_tell": 1}, "on_each_pair's_order": {"agree": 0, "disagree": 0, "too_close_to_tell": 1}, "mean_difference": -0.105, "mean_absolute_difference_as_percent_of_the_mean_size": 72.4, "mean_absolute_difference_in_changes_between_members_as_percent_of_their_mean_size": null}, "rev-vdW-DF2 against r²SCAN+rVV10": {"on_each_member's_sign": {"agree": 2, "disagree": 0}, "on_each_pair's_order": {"agree": 0, "disagree": 0, "too_close_to_tell": 1}, "mean_difference": 0.07, "mean_absolute_difference_as_percent_of_the_mean_size": 48.3, "mean_absolute_difference_in_changes_between_members_as_percent_of_their_mean_size": null}, "RPBE against r²SCAN+rVV10": {"on_each_member's_sign": {"agree": 2, "disagree": 0}, "on_each_pair's_order": {"agree": 0, "disagree": 0, "too_close_to_tell": 1}, "mean_difference": 0.725, "mean_absolute_difference_as_percent_of_the_mean_size": 500.0, "mean_absolute_difference_in_changes_between_members_as_percent_of_their_mean_size": null}}}, {"quantity": "the adsorption energy, in eV", "methods_and_checks": ["Plane-wave PAW DFT on slabs in the DFT code, with no zero-point terms. A learned potential proposed the structures, r²SCAN+rVV10 converged them, and any other method is a single point on those. This sort of step missed our check against measurements. Against 3 measured activation energies of hydrides' and HCl's sticking on Si(001) and Ge(001), with zero-point terms added and the lowest of our mechanisms for each, r²SCAN+rVV10 was off by 0.33 eV on average (98% of their mean size), and too low in each. On the same structures the error was 0.26 eV (77%) in HSE06-D3(BJ), 0.21 eV (62%) in rev-vdW-DF2, 0.19 eV (57%) in RPBE. An apparent activation energy of sticking is only a rough measure of the saddle's energy from the gas. RPBE has no dispersion term, so can put a state that dispersion binds, as it does a large adsorbed molecule, far too high. The methods' agreement is therefore also counted without it."], "members": [{"member": "H", "r²SCAN+rVV10": -0.35, "HSE06-D3(BJ)": -0.54, "rev-vdW-DF2": -0.35, "RPBE": 0.36, "ωB97M-V": -0.45}, {"member": "none", "r²SCAN+rVV10": -0.46, "HSE06-D3(BJ)": -0.62, "rev-vdW-DF2": -0.45, "RPBE": 0.2}], "agreement": {"margin": 0.03, "all methods but RPBE": {"on_each_member's_sign": {"agree": 2, "disagree": 0}, "on_each_pair's_order": {"agree": 1, "disagree": 0}}, "all methods": {"on_each_member's_sign": {"agree": 0, "disagree": 2}, "on_each_pair's_order": {"agree": 1, "disagree": 0}}, "HSE06-D3(BJ) against r²SCAN+rVV10": {"on_each_member's_sign": {"agree": 2, "disagree": 0}, "on_each_pair's_order": {"agree": 1, "disagree": 0}, "mean_difference": -0.175, "mean_absolute_difference_as_percent_of_the_mean_size": 43.2, "mean_absolute_difference_in_changes_between_members_as_percent_of_their_mean_size": 27.3}, "rev-vdW-DF2 against r²SCAN+rVV10": {"on_each_member's_sign": {"agree": 2, "disagree": 0}, "on_each_pair's_order": {"agree": 1, "disagree": 0}, "mean_difference": 0.005, "mean_absolute_difference_as_percent_of_the_mean_size": 1.2, "mean_absolute_difference_in_changes_between_members_as_percent_of_their_mean_size": 9.1}, "RPBE against r²SCAN+rVV10": {"on_each_member's_sign": {"agree": 0, "disagree": 2}, "on_each_pair's_order": {"agree": 1, "disagree": 0}, "mean_difference": 0.685, "mean_absolute_difference_as_percent_of_the_mean_size": 169.1, "mean_absolute_difference_in_changes_between_members_as_percent_of_their_mean_size": 45.5}}}, {"quantity": "the reaction energy, in eV", "methods_and_checks": ["Plane-wave PAW DFT on slabs in the DFT code, with no zero-point terms. A learned potential proposed the structures, r²SCAN+rVV10 converged them, and any other method is a single point on those. This sort of step missed our check against measurements. Against 3 measured activation energies of hydrides' and HCl's sticking on Si(001) and Ge(001), with zero-point terms added and the lowest of our mechanisms for each, r²SCAN+rVV10 was off by 0.33 eV on average (98% of their mean size), and too low in each. On the same structures the error was 0.26 eV (77%) in HSE06-D3(BJ), 0.21 eV (62%) in rev-vdW-DF2, 0.19 eV (57%) in RPBE. An apparent activation energy of sticking is only a rough measure of the saddle's energy from the gas. RPBE has no dispersion term, so can put a state that dispersion binds, as it does a large adsorbed molecule, far too high. The methods' agreement is therefore also counted without it."], "members": [{"member": "H", "r²SCAN+rVV10": -2.0, "HSE06-D3(BJ)": -2.19, "rev-vdW-DF2": -1.7, "RPBE": -0.93, "ωB97M-V": -2.17}, {"member": "none", "r²SCAN+rVV10": -1.86, "HSE06-D3(BJ)": -2.03, "rev-vdW-DF2": -1.57, "RPBE": -0.85}], "agreement": {"margin": 0.03, "all methods but RPBE": {"on_each_member's_sign": {"agree": 2, "disagree": 0}, "on_each_pair's_order": {"agree": 1, "disagree": 0}}, "all methods": {"on_each_member's_sign": {"agree": 2, "disagree": 0}, "on_each_pair's_order": {"agree": 1, "disagree": 0}}, "HSE06-D3(BJ) against r²SCAN+rVV10": {"on_each_member's_sign": {"agree": 2, "disagree": 0}, "on_each_pair's_order": {"agree": 1, "disagree": 0}, "mean_difference": -0.18, "mean_absolute_difference_as_percent_of_the_mean_size": 9.3, "mean_absolute_difference_in_changes_between_members_as_percent_of_their_mean_size": 14.3}, "rev-vdW-DF2 against r²SCAN+rVV10": {"on_each_member's_sign": {"agree": 2, "disagree": 0}, "on_each_pair's_order": {"agree": 1, "disagree": 0}, "mean_difference": 0.295, "mean_absolute_difference_as_percent_of_the_mean_size": 15.3, "mean_absolute_difference_in_changes_between_members_as_percent_of_their_mean_size": 7.1}, "RPBE against r²SCAN+rVV10": {"on_each_member's_sign": {"agree": 2, "disagree": 0}, "on_each_pair's_order": {"agree": 1, "disagree": 0}, "mean_difference": 1.04, "mean_absolute_difference_as_percent_of_the_mean_size": 53.9, "mean_absolute_difference_in_changes_between_members_as_percent_of_their_mean_size": 42.9}}}]}